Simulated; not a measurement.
{"formula": "CeMnPuO6", "space_group": "P4_2nm", "property": "electric field gradients and quadrupole couplings", "method": {"name": "r²SCAN+U (U = 1 eV on Ce, 1.7 eV on Mn and 1 eV on Pu)", "program": "dft", "known_error": "In our tests on 74 crystals, none a known magnet or with a U, 83 quadrupole couplings lay typically 10% from the measured ones, but small ones can be far off, and in four salts with nearly degenerate d orbitals Fe's Mössbauer splittings were mostly 1.6 to 3 times too large."}, "notes": ["The gradients are for atoms at rest. Vzz is the tensor's principal value of largest size. A coupling is the size of eQVzz/h, for the isotope's tabulated quadrupole moment Q (Stone, IAEA, INDC(NDS)-0833, 2021). A site's number counts its element's sites in the structure's order.", "Spin–orbit coupling is left out, which can move the gradients at and beside Ce and Pu. In our tests it moved some heavy elements' by next to nothing, and Bi's in Bi₂Se₃ by over half.", "The remaining notes are on the crystal's structure and ground state.", "In our tests on oxides, the gap in r²SCAN with a U missed measured ones by 0.5 eV on average, and was about as often too wide as too narrow.", "r²SCAN+U can choose the wrong magnetic order, or give one to a crystal that really has none."], "caution": "Some of these results are doubtful; see the notes after them.", "values": {"sites": {"Ce": {"Vzz_1e21_V_per_m2": null}, "Mn": {"Vzz_1e21_V_per_m2": -3.06, "asymmetry": 0.96, "Vzz_axis": "at right angles to c", "isotope": "55Mn", "quadrupole_coupling_size_MHz": 24.4, "highest_NQR_line_MHz": 6.49}, "Pu": {"Vzz_1e21_V_per_m2": null}, "O1": {"Vzz_1e21_V_per_m2": 4.53, "asymmetry": 0.62, "isotope": "17O", "quadrupole_coupling_size_MHz": 2.8, "highest_NQR_line_MHz": 0.79}, "O2": {"Vzz_1e21_V_per_m2": 4.06, "asymmetry": 0.62, "isotope": "17O", "quadrupole_coupling_size_MHz": 2.52, "highest_NQR_line_MHz": 0.709}, "O3": {"Vzz_1e21_V_per_m2": 5.53, "asymmetry": 0.4, "isotope": "17O", "quadrupole_coupling_size_MHz": 3.42, "highest_NQR_line_MHz": 0.996}}}, "structure": {"cell": {"a": 5.055, "c": 9.795}, "sites": [["Ce", "2a", 0, 0, 0], ["Mn", "2a", 0, 0, 0.3275], ["Pu", "2a", 0, 0, 0.6575], ["O", "4c", 0.1771, 0.1771, 0.4809], ["O", "4c", 0.1881, 0.1881, 0.8159], ["O", "4c", 0.1848, 0.1848, 0.1781]], "relaxed_in": "r²SCAN+U (U = 1 eV on Ce, 1.7 eV on Mn and 1 eV on Pu)", "starting_structure": "a calculated one from the Alexandria database"}, "ground_state": {"method": "r²SCAN+U", "program": "dft", "energy_above_hull_meV_per_atom": 224, "magnetic_order": "ferromagnetic"}, "notes_on_the_results": {"notes": ["In 10²¹ V/m², Vzz comes out as −25.8 (asymmetry 0.58) at Ce and −51.2 (asymmetry 0.63) at Pu. That isn't given as a value, since the f shell may be partly filled, and this calculation can't be relied on for which of its orbitals are filled.", "By Löwdin's projections, Mn's d orbitals hold 4.99 electrons, and dxy + dx²−y² − (dxz + dyz)/2 − dz² is −0.36, with z along the axis of Vzz. These counts move charge from anions to cations, so they compare only between sites with like neighbours, and to about 0.03 electron. A positive imbalance makes Vzz more positive, but uneven p orbitals, which aren't counted, often outweigh it.", "The gradients are those of the magnetic state, whose order, uneven filling of the orbitals or slight distortion can give a site a gradient or an asymmetry that the structure's symmetry forbids. Where it makes a site's atoms differ, the largest is given. Vzz runs from +4.34 to +4.53 at O1 and from +3.70 to +4.06 at O2. An NQR line leaves out the hyperfine field of that order, which would split it.", "Where the asymmetry is near 1, Vzz's sign and axis say little.", "The remaining notes are on the crystal's structure and ground state.", "The ground state's moments on plutonium are the spins alone, without the orbital moments that spin–orbit coupling brings. The real moments on plutonium, and their order, may be quite different, or they may vanish.", "The gap depends on the magnetic order: on the k-points of the final runs in r²SCAN+U, an order with opposed spins at +7.7 meV per Mn or Pu atom has a gap about 0.4 eV wider than the given order's.", "An order of the f orbitals strains the crystal by up to 0.4% and shifts atoms by up to 0.02 Å, which is averaged out in the structure that is given.", "The electrons with a U may settle in several states, and this is the lowest that a search found in this cell."]}, "run_times": {"this_property": ["r²SCAN+U single point with electric field gradients (18 atoms, 192 k-points, spin-polarised): 2.5 min on 16 vCPUs (Intel Xeon).", "r²SCAN+U single point (18 atoms, 192 k-points, spin-polarised): 4.2 min on 16 vCPUs (Intel Xeon).", "Together these used 1.8 vCPU-hours."]}}